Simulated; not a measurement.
{"molecule": "Si(iBu)Cl3", "what": "The cross section and rate for the ionisation of trichloro(isobutyl)silane by electrons, with its polarisability, in the gas", "formula": "C4H9Cl3Si", "ligands": {"iBu": "isobutyl"}, "about": "Each species is calculated as one molecule in vacuum, in its lowest form found. Molecules are chosen to fill series, and some have never been made.", "series": ["The ions of SiCl3X, in the gas", "The ions of Si(iBu)X3, in the gas"], "method": {"structure": "The lowest form found of the neutral, a singlet, from starts that the learned potential OrbMol-v2 proposed. It was relaxed in ωB97X-D3(BJ), in PySCF.", "cross_section": "The binary-encounter-Bethe (BEB) model of Kim and Rudd (Phys. Rev. A 50, 3954), a formula with no fitted constant, on the binding and kinetic energies of Hartree–Fock orbitals from PySCF 2.15.1. Those are in def2-TZVP. The level with the largest share (97%) of the orbital that ωB97X-D3(BJ)'s ion lacks is moved to ωB97M-V's vertical ionisation energy, as is any that lies above that, and the others keep Hartree–Fock's energies, which are often too deep. The rates depend strongly on those levels, so they're rougher than the peak. It's the total over all the ions that a collision gives, but leaves out excitation followed by autoionisation. Orbitals of like energies are listed together. Atoms beyond Ne have that basis uncontracted, and SBKJC core potentials, after Huo and Kim (Chem. Phys. Lett. 319, 576). Ionisation from those cores is left out.", "on_G₀W₀'s_levels": "The same sum, on ωB97X-D3(BJ)'s orbitals in that basis, with their binding energies from PySCF's G₀W₀ (density-fitted, by analytic continuation), and with no level moved. Each estimates a band of the photoelectron spectrum, without spin–orbit coupling, though beyond about 20 eV a real band often breaks up into satellites. Levels that DFT puts deeper than 40 eV only keep DFT's energies, and are marked so. A level's make-up is Löwdin's, in the free atoms' orbitals.", "dipole_and_polarisability": "ωB97M-V without its VV10 term, in PySCF, with all electrons in x2c-TZVPPall and diffuse functions. The polarisability is the electronic part alone, from the dipole in small static fields."}, "checks_against_measurements": ["On 13 measured peak cross sections of main-group molecules (etchants, CO2 and halides of Si, Ga, Ge and Sn), BEB on Hartree–Fock's levels is off by a mean of 1.54 Å² (20.6%), and it misses the limits that were set beforehand (20% in values, 50% in their differences, and 85% of those with the right sign). Its mean signed error is -9.8%, and its largest is 3.71 Å². Its differences between related molecules are 38% off, and 10 of the 11 that are clearly not zero have the right sign. On those 13, BEB on G₀W₀'s levels is off by 22.7%, and misses the limits too. On 7 more (alcohols, oxides of nitrogen and C2H2), which are too few to judge, the two are off by 12.5% and 20.6%, or 16.1% and 19.5% with a rough value for SiMe4.", "The rates, and the cross sections away from the peak, aren't checked.", "On 240 measured photoelectron bands up to 20 eV, of 50 small closed-shell molecules with no metal (matched in order), G₀W₀ is off by a mean of 0.24 eV (1.6%) and at most 1.0 eV, which passes the limit of 3% that was set beforehand. On 58 measured first bands of closed shells, many with heavy atoms, G₀W₀ is off by a mean of 0.15 eV (1.3%) and at most 0.5 eV, which passes the limit of 3% that was set beforehand. Radicals' aren't checked.", "On 16 measured polarisabilities (of hydrides, halides, three metallocenes and OsO4), ωB97M-V is off by a mean of 0.31 Å³ (3.6%), which passes the limit of 6% that was set beforehand, as do its trends. It had no case like this one, so this counts as unchecked."], "vertical_ionisation_energy_eV": {"ωB97M-V": 10.83, "PBE0-D3(BJ)": 10.46, "r²SCAN-D4": 10.16, "B2GP-PLYP-D3(BJ)": 10.76, "CCSD(T)": 10.97}, "Hartree–Fock_orbitals_[binding_eV,kinetic_eV,electrons]": [[11.9, 31.3, 2, "moved to the ionisation energy"], [12.5, 25.8, 4], [12.8, 24.7, 2], [13.0, 30.4, 4], [13.4, 27.2, 2], [13.5, 23.2, 2], [13.9, 26.4, 2], [14.3, 25.5, 2], [14.8, 25.9, 4], [15.3, 23.0, 2], [15.7, 23.0, 2], [16.3, 24.5, 2], [16.7, 24.8, 2], [17.6, 24.0, 2], [18.9, 19.2, 2], [21.4, 32.4, 2], [25.7, 34.2, 4], [29.8, 31.0, 2], [29.9, 16.2, 4], [31.2, 13.1, 2], [305.7, 435.9, 8]], "BEB_cross_section_Å²": {"12 eV": 0.13, "15 eV": 1.71, "20 eV": 6.72, "30 eV": 14.1, "50 eV": 20.3, "70 eV": 21.6, "100 eV": 20.9, "200 eV": 16.4, "500 eV": 9.5, "1000 eV": 5.72}, "its_peak": {"eV": 74, "Å²": 21.6}, "BEB_rate_coefficient_for_Maxwellian_electrons_m³_per_s": {"kT = 2 eV": {"value": 2.4e-16, "with_the_methods'_highest_and_lowest_ionisation_energies": [2.4e-16, 2.8e-16]}, "kT = 3 eV": {"value": 2.7e-15, "with_the_methods'_highest_and_lowest_ionisation_energies": [2.7e-15, 3e-15]}, "kT = 5 eV": {"value": 2.3e-14, "with_the_methods'_highest_and_lowest_ionisation_energies": [2.2e-14, 2.3e-14]}, "kT = 10 eV": {"value": 1.4e-13, "with_the_methods'_highest_and_lowest_ionisation_energies": [1.4e-13, 1.4e-13]}}, "on_G₀W₀'s_levels": {"G₀W₀_levels_[binding_eV,kinetic_eV,electrons,make-up]": [[11.2, 31.9, 2, "50% C 2p, 37% Cl 3p"], [11.8, 26.2, 4, "88% Cl 3p"], [12.0, 25.1, 2, "94% Cl 3p"], [12.3, 30.8, 4, "50% C 2p, 28% H 1s"], [12.6, 27.9, 2, "50% Cl 3p, 33% C 2p"], [12.7, 23.2, 2, "95% Cl 3p"], [13.1, 26.4, 2, "51% Cl 3p, 33% C 2p"], [13.5, 26.1, 2, "36% C 2p, 33% Cl 3p"], [14.0, 26.4, 4, "48% C 2p, 29% H 1s"], [14.4, 23.4, 2, "66% Cl 3p"], [14.7, 23.2, 2, "49% Cl 3p, 25% C 2p"], [15.2, 24.6, 2, "49% C 2p, 20% Cl 3p"], [15.6, 24.9, 2, "58% C 2p, 20% H 1s"], [16.3, 24.5, 2, "61% C 2p, 23% H 1s"], [17.5, 19.6, 2, "41% Cl 3p"], [19.3, 32.8, 2, "34% C 2p, 29% H 1s"], [22.6, 34.9, 4, "48% C 2s, 29% H 1s"], [25.3, 15.3, 4, "84% Cl 3s"], [25.7, 33.9, 2, "60% C 2s"], [26.3, 12.8, 2, "69% Cl 3s"], [279.7, 435.5, 8, "99% C 1s", "DFT's"]], "BEB_cross_section_Å²": {"12 eV": 0.123, "15 eV": 2.62, "20 eV": 8.46, "30 eV": 16.7, "50 eV": 23.1, "70 eV": 24.3, "100 eV": 23.3, "200 eV": 18.1, "500 eV": 10.4, "1000 eV": 6.23}, "its_peak": {"eV": 70, "Å²": 24.3}, "BEB_rate_coefficient_for_Maxwellian_electrons_m³_per_s": {"kT = 2 eV": 3.5e-16, "kT = 3 eV": 3.7e-15, "kT = 5 eV": 2.8e-14, "kT = 10 eV": 1.6e-13}, "agreement": "Its first level, at 11.17 eV, is 3% above ωB97M-V's vertical ionisation energy. Its peak is 12% above that on Hartree–Fock's levels, and its rate at kT = 3 eV is 34% above theirs."}, "in_ωB97M-V": {"dipole_moment_D": 2.23, "mean_polarisability_Å³": 17.0}, "atoms_in_ωB97X-D3(BJ)_Å": "Si 0.000 0.000 0.000; C 2.091 -1.718 1.944; C 2.324 -1.673 0.432; C 3.067 -2.925 -0.045; C 1.013 -1.504 -0.358; H 3.038 -1.893 2.478; H 1.666 -0.776 2.324; H 1.395 -2.531 2.212; H 2.959 -0.797 0.212; H 3.261 -2.889 -1.129; H 2.476 -3.833 0.162; H 4.036 -3.029 0.470; H 0.353 -2.377 -0.205; H 1.228 -1.468 -1.440; Cl -1.174 -0.216 1.651; Cl -1.240 0.377 -1.573; Cl 1.184 1.635 0.279", "run_times": ["ωB97X-D3(BJ) relaxations of a neutral species, with its vibrations, and its single points in four functionals and with spin–orbit coupling, and its ions at that structure, its Hartree–Fock orbitals and its dipole in small fields, in PySCF (17 atoms): 621 s on 8 vCPUs (AMD EPYC).", "ωB97X-D3(BJ) single points of a neutral and its cation, with the neutral's Hartree–Fock orbitals and G0W0 levels, in PySCF (17 atoms): 168 s on 8 vCPUs (Intel Xeon)."]}